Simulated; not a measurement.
{"formula": "VRuRh", "space_group": "P6_3/mmc", "property": "Mössbauer parameters", "of": {"nucleus": "99Ru"}, "method": {"name": "r²SCAN", "program": "dft", "known_error": "In our tests its isomer shifts missed 11 measured ones by 0.06 mm/s on average, of a range of 1.9."}, "notes": ["The parameters are for atoms at rest. Velocities are for the γ ray of 89.4 keV. The coupling is eQVzz, for the excited level's tabulated quadrupole moment Q of +231 mb (Stone, IAEA, INDC(NDS)-0833, 2021).", "The isomer shift is against Ru metal, from the density at the nucleus by a straight line that is fitted to the measured shifts of 11 sites. Four of those are complex ions, which we calculated in salts of our own choice. We haven't compared this nucleus's calculated couplings with measured ones."], "values": {"sites": {"Ru": {"isomer_shift_mm_per_s": -0.05, "quadrupole_coupling_mm_per_s": 0.08, "Vzz_1e21_V_per_m2": 1.03, "asymmetry": 0, "Vzz_axis": "along c (towards a neighbouring Ru)"}}}, "structure": {"cell": {"a": 4.197, "c": 5.294}, "sites": [["V", "2c", "1/3", "2/3", 0.25], ["Ru", "2a", 0, 0, 0], ["Rh", "2d", "1/3", "2/3", 0.75]], "relaxed_in": "r²SCAN", "starting_structure": "a calculated one from the Alexandria database"}, "ground_state": {"method": "r²SCAN", "program": "dft", "energy_above_hull_meV_per_atom": 37, "magnetic_order": "none"}, "notes_on_the_results": {"notes": ["By Löwdin's projections, Ru's d orbitals hold 7.33 electrons, and dxy + dx²−y² − (dxz + dyz)/2 − dz² is +0.08, with z along the axis of Vzz. These counts move charge from anions to cations, so they compare only between sites with like neighbours, and to about 0.03 electron. A positive imbalance makes Vzz more positive, but uneven p orbitals, which aren't counted, often outweigh it."]}, "run_times": {"this_property": ["r²SCAN single point with electric field gradients (6 atoms, 6,400 k-points): 8 s on 16 vCPUs (AMD EPYC).", "r²SCAN single point with electric field gradients (6 atoms, 2,700 k-points): 20 s on 4 vCPUs (Intel Xeon).", "r²SCAN single point (6 atoms, 1,440 k-points): 15 s on 4 vCPUs (Intel Xeon).", "Together these used 4.5 vCPU-minutes."]}}